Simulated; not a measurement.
{"formula": "LaGe", "space_group": "Pnma", "property": "barrier to an atom's migration", "of": {"atom": "Ge", "mechanism": "vacancy", "path": "the easiest"}, "method": {"name": "r²SCAN in a supercell, on paths from nudged elastic bands in the learned potential PET-OMat", "program": "The DFT code, with UPET 0.3.1 and ASE 3.30 for the paths", "known_error": "For vacancies in eight pure metals in our tests, plain r²SCAN missed measured barriers by 0.12 eV on average."}, "notes": ["The barrier is the least energy, above the lowest form of one isolated vacancy, at which the hops that were found join into an endless path. The energy to make the vacancy, its binding to other defects, and zero-point motion are left out.", "The supercell has 48 atoms and repeats every 10.5 Å, with the crystal's lattice held. The vacancy is neutral, since the crystal is a metal.", "The potential's own figures and the size corrections come from structures that the learned potential PET-OMat relaxed and DFT didn't. The potential was trained on PBE.", "Only hops between Ge's own sites were tried, though in an alloy a path through another element's may be lower.", "Each energy has its own size correction, for the strain between the defect and its periodic copies, which the potential finds in a cell of 288 atoms.", "PET-OMat takes no spins as input, and learned mostly from parallel ones.", "The search follows a limited number of forms and hops, and can miss a lower path.", "Fixed settings of the search for hops, unless a run says otherwise: BFGS relaxes the defect's forms to 0.015 eV/Å or for 150 steps, whichever comes first. Each hop is first relaxed halfway along, in up to 5 of the roomiest ways past the atoms in between. Only hops that may bear on a barrier, and a few more, get a band, by one of those ways. Another way gets one only if its middle lies below that band's top, so a lower way can be missed. A band starts with 5 to 9 images between its ends, and has springs of 1 eV/Å² and the improved tangent. FIRE moves it to 0.3 eV/Å or for 25 steps, and then, with its top image climbing and looser limits for the others, to 0.04 eV/Å or for 80 steps. A band that passes a resting place is split there. A top image that hasn't settled is then moved on its own, by BFGS. A hop is given up if its ends relax to other places, if over 0.12 eV/Å is left on its top image, or if an atom jumps over 2.2 Å between images. In a larger cell BFGS relaxes each form and saddle to 0.01 eV/Å or for 110 steps, with a saddle kept from moving along its unstable mode, or along its band if none is found. It counts as lost there if its fastest atom's distance to one of its 4 nearest neighbours changes by over 0.3 Å. Any band still running 120 minutes into the search is stopped, and so is any relaxation at 180 minutes.", "Fixed settings of the denser bands in PET-OMat: up to 12 hops that still have no saddle, and may decide the easiest path or the barrier that was asked for, get such bands from two starts, and keep the lower. Those have 7 to 35 images between their ends, whatever number the run has set, and springs of 5 eV/Å². FIRE moves them whole for up to 250 steps, and only then do their top images climb, by BFGS. They are given up 220 minutes into the search, and in this potential the search's other two limits on time are 180 minutes longer than usual.", "Fixed settings of DFT's correction of a hop: it takes up to 10 quasi-Newton steps, which start from the potential's force constants and move no atom over 0.2 Å. They end once the next is predicted to change the energy by under 0.02 eV, or 0.06 after the last that is allowed, and that change is added. A saddle whose first forces reach 0.15 eV/Å (rms) is also tested by a step off it, if any step is left.", "The remaining notes are on the crystal's structure and ground state.", "A real form can lie above another if it is made at high pressure or temperature. DFT can also misrank two forms, as r²SCAN puts rutile above anatase, and hcp Co above bcc."], "caution": "The crystal's structure or ground state is in some doubt; see the notes after the results.", "values": {"barrier_eV": 0.77, "path_crosses_the_crystal": "along b", "hops_calculated_in_DFT": [{"between": "two Ge sites", "length_Å": 2.68, "saddle_above_the_lowest_form_eV": 0.77}], "neighbours_of_the_moving_atom": {"at_the_limiting_saddle": "4 La at 3.10 Å and 2 Ge at 3.18 Å", "nearest_other_atom_there": "La at 4.11 Å", "nearest_La_there_had_they_not_moved": "2.99 Å", "nearest_La_when_it_is_on_its_lattice_site": "7 at 3.18 to 3.38 Å"}, "size_correction_in_the_barrier_eV": 0.01, "by_the_learned_potential_alone": {"barrier_eV": 0.67, "energies_along_the_limiting_hop_without_size_correction_eV": [0.01, 0.17, 0.5, 0.66, 0.48, 0.15, 0.0], "limiting_hop_bows_by_Å": 0.0}}, "structure": {"cell": {"a": 8.495, "b": 4.147, "c": 6.13}, "sites": [["La", "4c", 0.1809, 0.25, 0.1169], ["Ge", "4c", 0.0359, 0.25, 0.6297]], "relaxed_in": "r²SCAN", "starting_structure": "a calculated one from the Materials Project"}, "ground_state": {"method": "r²SCAN", "program": "dft", "energy_above_hull_meV_per_atom": 14, "magnetic_order": "antiferromagnetic", "kind_of_order_is_decided_in_this_method": false}, "notes_on_the_results": {"notes": ["The supercell's net moment is 1.1 μB with the vacancy at rest, and 0.0 at the saddle. Each was started from one pattern of spins, and other states of the spins or orbitals, which weren't searched, could shift the barrier.", "On the potential's vacancy and saddle, r²SCAN found forces of 0.07 eV/Å (rms). Relaxing them in r²SCAN moved atoms by up to 0.04 Å. That took 1 step for the vacancy and 1 step for the saddle.", "Of 8 candidate hops, the potential has a finished band for each. With no correction for the cell's size, it has the limiting hop's top at 0.66 eV. The lowest hops that this calculation left to the potential are one of 4.15 Å along b, with its top at 2.26 eV; one of 5.03 Å, at 2.41 eV; one of 4.50 Å along ⟨201⟩, at 2.80 eV.", "By the potential alone, on structures that it relaxed and with its size corrections, joining hops into one network in the bc plane takes 1.6 eV more than its own easiest path.", "Joining hops into one network in all three directions takes 2.68 eV, by a calculation that rests partly on structures which only the potential relaxed.", "In the supercell the potential has 0.66 eV for the saddle that limits its own easiest path, and on the same structures, with no atom moved, a second potential, MACE-MPA-0, has 0.71 eV.", "The remaining notes are on the crystal's structure and ground state.", "The crystal lies 14 meV per atom above another structure of this formula, a measured one (COD 7222537) in space group Cmcm.", "The magnetic order is undecided, since the lowest states are too close to rank with confidence. Only some starts reach its moments, and DFT often gives such a metal moments that the real one lacks, so this one's may not be real."]}, "run_times": {"this_property": ["The learned potential PET-OMat, relaxations and nudged elastic bands for a vacancy's hops, then single points of the smaller cell in MACE-MPA-0 (47 atoms, at least 8 paths, minima and saddles relaxed again with 287 atoms): 3.0 min on 16 vCPUs (Intel Xeon).", "The learned potential PET-OMat, finite-difference Hessian to precondition DFT's steps, 2 runs (47 atoms): 18 to 19 s each on 4 vCPUs (AMD EPYC).", "r²SCAN single point, 4 runs (47 atoms, 48 k-points, spin-polarised): 9.3 to 29 min each on 16 vCPUs, summing to 73 min.", "Together these used 20 vCPU-hours."]}}